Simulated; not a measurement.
{"formula": "La3GeC", "space_group": "Pmc2_1", "property": "Bader charges", "method": {"name": "r²SCAN, with Bader's analysis of the density", "program": "our DFT code", "known_error": "In our tests on over 100 crystals, our DFT code's and VASP's mean charges of an element differed by 0.01 e in the median, and by about 0.3 e at most, in perchlorates, where our DFT code's match a calculation with all the electrons."}, "notes": ["Sites are numbered by element in the order of the structure's list, and are given only where an element's atoms differ by 0.05 e or more.", "A Bader charge is not an oxidation state: in a salt it's usually smaller, and in an alloy it also counts how the atoms share the space.", "Our own script averages the atoms' charges, and gives any maximum of the density on a bond between two like atoms of a non-metal or metalloid to those atoms.", "Electrons between the atoms, as in an electride, count as an atom's unless the density has a maximum there."], "structure": {"cell": {"a": 5.248, "b": 7.172, "c": 7.164}, "sites": [["La", "2a", 0, 0.045, 0], ["La", "2a", 0, 0.4346, 0.39], ["La", "2b", 0.5, 0.2546, 0.7168], ["Ge", "2b", 0.5, 0.2323, 0.2148], ["C", "2a", 0, 0.2596, 0.7115]], "relaxed_in": "r²SCAN", "starting_structure": "a calculated one from the Alexandria database"}, "values": {"mean_charges_e": {"La": 1.35, "Ge": -2.02, "C": -2.02}, "charges_of_unlike_sites_e": {"La1": 1.32, "La2": 1.31, "La3": 1.41}, "mean_basin_volumes_Å3": {"La": 25.0, "Ge": 41.8, "C": 18.0}}, "ground_state": {"method": "r²SCAN", "program": "our DFT code", "energy_above_hull_meV_per_atom": 90, "magnetic_order": "none"}, "run_times": {"this_property": ["Our DFT code, r²SCAN single point with Bader charges (10 atoms, 350 k-points): 28 s on 4 vCPUs (AMD EPYC)."]}}